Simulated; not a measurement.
{"formula": "ScCuZn3", "space_group": "P2_1/m", "property": "electric field gradients and quadrupole couplings", "method": {"name": "r²SCAN", "program": "dft", "known_error": "In our tests on 74 crystals, 83 quadrupole couplings of various elements lay typically 10% from the measured ones, and within 25% four times in five, though small ones can be far off."}, "notes": ["The gradients are for atoms at rest. Vzz is the tensor's principal value of largest size. A coupling is the size of eQVzz/h, for the isotope's tabulated quadrupole moment Q (Stone, IAEA, INDC(NDS)-0833, 2021). A site's number counts its element's sites in the structure's order."], "caution": "Some of these results are doubtful; see the notes after them.", "structure": {"cell": {"a": 5.005, "b": 5.102, "c": 6.526, "beta": 112}, "sites": [["Sc", "2e", 0.2124, 0.25, 0.1361], ["Cu", "2e", 0.624, 0.25, 0.9649], ["Zn", "2e", 0.681, 0.25, 0.6136], ["Zn", "4f", 0.21, 0.0041, 0.6871]], "relaxed_in": "r²SCAN", "starting_structure": "a calculated one from the Alexandria database"}, "values": {"sites": {"Sc": {"Vzz_1e21_V_per_m2": 2.71, "asymmetry": 0.58, "isotope": "45Sc", "quadrupole_coupling_size_MHz": 14.4, "highest_NQR_line_MHz": 2.98}, "Cu": {"Vzz_1e21_V_per_m2": -2.59, "asymmetry": 0.03, "Vzz_axis": "at 22° to its shortest bond (to Zn)", "isotope": "63Cu", "quadrupole_coupling_size_MHz": 13.8, "highest_NQR_line_MHz": 6.88}, "Zn1": {"Vzz_1e21_V_per_m2": -5.37, "asymmetry": 0.31, "isotope": "67Zn", "quadrupole_coupling_size_MHz": 15.9, "highest_NQR_line_MHz": 4.67}, "Zn2": {"Vzz_1e21_V_per_m2": -2.61, "asymmetry": 0.65, "isotope": "67Zn", "quadrupole_coupling_size_MHz": 7.69, "highest_NQR_line_MHz": 2.16}}}, "ground_state": {"method": "r²SCAN", "program": "dft", "energy_above_hull_meV_per_atom": 74, "magnetic_order": "none"}, "notes_on_the_results": {"notes": ["By Löwdin's projections, Cu's d orbitals hold 9.74 electrons, and dxy + dx²−y² − (dxz + dyz)/2 − dz² is −0.02, with z along the axis of Vzz. These counts move charge from anions to cations, so they compare only between sites with like neighbours, and to about 0.03 electron. A positive imbalance makes Vzz more positive, but uneven p orbitals, which aren't counted, often outweigh it.", "At Sc, Zn1 and Zn2, a coarser mesh of k-points may change the gradient by up to a quarter, or by 0.04 × 10²¹ V/m² where it is small."]}, "run_times": {"this_property": ["r²SCAN single point with electric field gradients, 2 runs (10 atoms): 23 s (1,260 k-points) and 51 s (2,574 k-points) on 16 vCPUs.", "r²SCAN single point (10 atoms, 576 k-points): 19 s on 16 vCPUs (AMD EPYC).", "Together these used 25 vCPU-minutes."]}}